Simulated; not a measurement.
{"formula": "C16H20CaO12P2", "space_group": "P-1", "property": "lattice thermal conductivity", "of": {"temperature_K": 600}, "method": {"name": "the phonons' Boltzmann equation with three-phonon, four-phonon and isotope scattering, and wave-like tunnelling between branches, on forces from r²SCAN+rVV10", "program": "The DFT code, phono3py 4.13 and FourPhonon 1.3, with our own scripts for the force constants", "known_error": "In our tests near 300 K, some in PBEsol, crystals that were too anharmonic for this method or had imaginary modes came out at 0.3 to 4 times the measured value."}, "notes": ["An element's sites are numbered in the order in which the structure lists them.", "Wavevectors q are in the reciprocal axes of the conventional cell.", "The remaining notes are on the crystal's structure and ground state.", "The gap in r²SCAN+rVV10 is typically 20 to 30% too narrow, by our tests."], "caution": "Some of these results are doubtful; see the notes after them.", "values": {"conductivity_W_per_m_K": null}, "structure": {"cell": {"a": 5.152, "b": 5.74, "c": 16.487, "alpha": 92.56, "beta": 92.31, "gamma": 93.52}, "sites": [["Ca", "1a", 0, 0, 0], ["H", "2i", -0.0399, 0.4024, 0.8047], ["H", "2i", -0.0272, 0.8202, 0.7617], ["H", "2i", 0.0684, 0.3294, 0.5222], ["H", "2i", 0.1002, 0.0762, 0.6509], ["H", "2i", 0.2331, 0.2357, 0.7906], ["H", "2i", 0.3395, 0.8112, 0.1148], ["H", "2i", 0.3009, 0.4465, 0.0546], ["H", "2i", 0.4698, 0.0609, 0.1069], ["H", "2i", 0.4477, 0.6481, 0.3074], ["H", "2i", 0.4585, 0.975, 0.5635], ["C", "2i", 0.13, 0.7755, 0.723], ["C", "2i", 0.1719, 0.4132, 0.8012], ["C", "2i", 0.2026, 0.9199, 0.6613], ["C", "2i", 0.2662, 0.4153, 0.4307], ["C", "2i", 0.2554, 0.5699, 0.7353], ["C", "2i", 0.4022, 0.8622, 0.6114], ["C", "2i", 0.4544, 0.5121, 0.6853], ["C", "2i", 0.4726, 0.3432, 0.3769], ["P", "2i", 0.2981, 0.5153, 0.9004], ["O", "2i", 0.1552, 0.5976, 0.4218], ["O", "2i", 0.2031, 0.3469, 0.963], ["O", "2i", 0.2147, 0.2719, 0.4886], ["O", "2i", 0.2471, 0.7678, 0.9189], ["O", "2i", 0.3009, 0.9746, 0.1112], ["O", "2i", 0.3946, 0.5039, 0.1071]], "relaxed_in": "r²SCAN+rVV10", "starting_structure": "a measured one from the Crystallography Open Database"}, "ground_state": {"method": "r²SCAN+rVV10", "program": "dft", "energy_above_hull_meV_per_atom": 120, "magnetic_order": "none"}, "notes_on_the_results": {"notes": ["The conductivity isn't settled, since the calculation gives its phonons a mean width of 19.6% of their frequencies, counting none as over 100%, which is too wide for the method, whose limit is 8%. That width may be the method's error, since the crystal has stiff bonds, with phonons up to 3558 cm⁻¹, and where such bonds swing, as in a molecular ion, this method can overstate four-phonon scattering. Without four-phonon scattering, whose calculated rates are unsure once they are so high, the mean width would be 3.4%. The fitted force constants give no imaginary phonon.", "Much of the heat would pass by tunnelling between modes, which this method overestimates in a crystal of weakly bound layers, chains or molecules. The solution itself came to 1.92 W/(m K), as a mean over directions. That and the figures below may be far off, and count as no values. In our tests, crystals that were too anharmonic mostly came out at 0.4 to 0.9 times their measured conductivities, but CuI at 4 times. The force constants were fitted to the forces in 142 randomly displaced supercells, with Born charges found by perturbation theory with r²SCAN.", "By direction, the solution came to 1.98 W/(m K) along a, 2.28 along b and 1.64 along c, and its principal values are 0.81, 2.21 and 2.73. The lowest lies 46° from the normal to a and b. The lowest isn't settled, since much of it is tunnelling between modes, which this method overestimates across weakly bound layers or chains. The middle principal value, 2.21, may be too high, since 90% of it is tunnelling between modes, which this method overestimates across weakly bound chains or molecules.", "The heat capacity is 2.81 MJ/(m³ K). In displacements as large as classical thermal motion's, the cubic forces are 19% of the harmonic ones. The strongest bonds set that figure, which says little of a loosely held atom. Over all the modes, most of which carry little heat, the phonons' widths are on average 19.6% of their frequencies, and would be 3.4% without four-phonon scattering. Four-phonon collisions make 45% of the scattering of those that carry the heat.", "Half of the heat is carried by phonons below 47 cm⁻¹, and nine tenths below 203, in a spectrum that reaches 3558 and whose widest gap runs from 1701 to 2747. Half is carried by free paths of over 2.0 nm, in modes that hold 1.1% of the heat capacity. Half is carried by phonons that are faster than 1.8 km/s, and half by those that live longer than 1.0 ps. These medians follow whichever modes still carry the heat, so more scattering can raise them.", "By frequency, in steps of 50 cm⁻¹ from zero, the shares of the heat are 53, 26, 7, 3, 2, 3 and 1%, with 4% above 350. By branch, counted from the lowest at each wavevector, the first 6 carry 24, 17, 13, 9, 8 and 4%, and the other 147 together 26%.", "These are the 8 modes with the largest shares of the heat on this mesh of 75 wavevectors, each with its number of equivalent wavevectors, its frequency, speed and lifetime, and their joint share: branch 1 at q = (1/5, 0, 1/3), ×2, 26 cm⁻¹, 2.6 km/s, 4.1 ps, 5.7%; branch 2 at q = (0, 1/5, 0), ×2, 27 cm⁻¹, 2.4 km/s, 2.8 ps, 3.7%; branch 1 at q = (1/5, 0, 0), ×2, 29 cm⁻¹, 2.1 km/s, 2.8 ps, 3.4%; branch 7 at q = (0, 0, 1/3), ×2, 75 cm⁻¹, 4.4 km/s, 1.0 ps, 2.4%; branch 3 at q = (1/5, 0, −1/3), ×2, 42 cm⁻¹, 2.3 km/s, 1.8 ps, 2.2%; branch 2 at q = (1/5, 0, 1/3), ×2, 33 cm⁻¹, 1.7 km/s, 2.9 ps, 1.8%; branch 1 at q = (0, 1/5, 0), ×2, 26 cm⁻¹, 2.0 km/s, 1.7 ps, 1.7%; branch 5 at q = (0, 0, 1/3), ×2, 40 cm⁻¹, 2.8 km/s, 1.9 ps, 1.7%. The modes nearest Γ also stand for the longer waves that the mesh misses, so their shares, and those of the lowest frequencies, depend on the mesh. The four-phonon rates are sampled at random, so the lifetime and share of a mode that is scattered mostly that way can be far off.", "It would be 15% higher without four-phonon scattering, the same with one isotope of each element, and the same by relaxation times. Tunnelling between modes gives 89% of it, or 1.7 W/(m K), which is left out of the shares of the heat above. In grains of 100 nm, whose walls scatter every phonon, it is 1.91 W/(m K), or 99% as much. That includes 1.7 W/(m K) of tunnelling, which was calculated again with the walls' scattering added to the modes' widths. Of the heat in those grains, tunnelling aside, half is carried below 47 cm⁻¹ and nine tenths below 212, and the lowest three branches carry 53%. Tunnelling isn't calculated again for the mean values without four-phonon scattering and with one isotope of each element, but is held at 1.7 W/(m K).", "By the fitted force constants, the lowest optical mode at Γ is 41 cm⁻¹, with 47% of its kinetic energy on O (12% on O3 and 10% on O1) and 32% on C; and the lowest mode of the waves that double the cell, at q = (0, 0, 1/2), is 20 cm⁻¹, moving the atoms mostly along b, with 42% of its kinetic energy on O (11% on O2 and 10% on O6), 23% on C, 19% on P and 12% on Ca. Under 40 cm⁻¹ the fit can be off by tens of cm⁻¹, and can hide a weak instability. A mode can be low because its atoms are heavy, so these shares needn't show which atom is held most loosely.", "At 600 K its phonons are strongly damped. Heat then also shifts their frequencies, which is left out, and can change the value by a third or more. The widths and the four-phonon share may be too high, and the conductivity too low, since the crystal has stiff bonds, with phonons up to 3558 cm⁻¹, and where such bonds swing, as in a molecular ion, this method can overstate four-phonon scattering. Hydrogen's zero-point motion is large, and its effect on the force constants is left out. In our test, r²SCAN gave LiH 1.5 times its measured conductivity, and NaH 3 times a pressed pellet's.", "In its harmonic spectrum, by frozen waves, a mode at Γ or on the zone's boundary is too soft, beside the calculation's noise, to be sure of its frequency or that it's real."]}, "run_times": {"this_property": ["Drawing of randomly displaced supercells: 13 s on 4 vCPUs (Intel Xeon).", "r²SCAN+rVV10 single point, 146 runs: from 8 s (153 atoms, 2 k-points) to 39 s (204 atoms, 4 k-points) on 16 vCPUs, summing to 46 min.", "r²SCAN DFPT permittivity and Born charges with their ground state (51 atoms, 18 k-points, further k-points of its own for the field's response): 32 s on 16 vCPUs (Intel Xeon).", "phono3py and FourPhonon, phonon Boltzmann transport with three-phonon scattering and randomly sampled four-phonon processes, after a fit of force constants to given forces (51 atoms, 75 three-phonon q-points): 2.1 h on 16 vCPUs (AMD EPYC).", "Together these used 46 vCPU-hours."]}}